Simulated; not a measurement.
{"material": "AlN with O on 6.25% of the anion sites and compensating vacancies on 2.08% of the cation sites, as a (0001) film at +3% biaxial strain", "wanted": "its permittivity, stiffness and piezoelectric constants", "series": ["AlN with 3 O on anion sites and 1 cation vacancy, in a cell of 48 formula units, as a film: the strain changes"], "method": "Plane-wave PAW DFT in our DFT code, at 0 K, in a neutral periodic cell of 48 formula units, Al47N45O3, with a smooth cutoff centred at 570 eV (510 in HSE06). Structures were searched with the learned potential PET-MAD, and relaxed on the forces of r²SCAN+rVV10. Vacancies and guest anions are on the lowest sites that a search of the stress-free phase found. The film is a bulk cell with no surfaces, whose plane is held at this strain from the same composition's stress-free wurtzite phase (positive is tensile). Its height is free. Values in r²SCAN, PBEsol and LDA are each relaxed again in that functional, on its own lattice. Gaps are between the last filled and the first empty level on four k-points that include Γ, after a search for lower electronic states, and HSE06's are on the r²SCAN+rVV10 structures. Optical permittivities and Born charges are by perturbation theory, on k-points that our DFT code refines. The ions' harmonic response, the stiffness and the Berry phases are by finite differences on the k-point (¼, ¼, ¼).", "definitions": "Permittivities are relative and at fixed strain, stiffnesses are at fixed field, and piezoelectric constants are the proper ones. All are those of one domain, with no part from moving walls, hopping defects or a change of phase. Axis 3 is c, from a cation to the anion that it bonds along c, and the tensors are averaged about it. d33f = e33/C33 and e31f = e31 − e33·C13/C33 are a clamped film's, kt² = e33²/(e33² + ε₀·ε33·C33), and the sound speed is the longitudinal one at open circuit. Stiffnesses are the slopes of the stress in the strained state, and C13 is that of σ3. The effective polar frequency is that at which one vibration with all the Born charges' strength would give the ions' part of the permittivity. The shifts are means along axis 3, for a field or a strain along it, and linearity is tested only there. Coordinations are Hoppe's effective ones.", "known_errors": ["Mean errors of r²SCAN+rVV10 against measurements at room temperature, with marks that were set beforehand: undoped wurtzites' stiffness, 5% on 15 values (mark 10%); undoped wurtzites' piezoelectric constants, 17% on 6 values (mark 20%); undoped wurtzites' static permittivity, 8% on 5 values (mark 15%); AlScN's stiffness, 5% on 14 values (mark 10%) and 8% on 6 changes with doping (mark 50%); AlScN's piezoelectric constants e, 10% on 11 values (mark 20%) and 22% on 2 changes with doping (mark 50%); AlScN's piezoelectric constants d, 13% on 7 values (mark 30%); d33 in wurtzite alloys other than AlScN, 57% on 4 values (mark 30%), which misses; their gain in d33, 37% on 6 changes with doping (mark 50%); AlN alloys' coupling, 36% on 7 values (mark 30%) and 65% on 2 changes with doping (mark 50%), which misses; AlN alloys' sound speed, 6% on 5 values (mark 7%) and 20% on 3 changes with doping (mark 50%); AlN alloys' static permittivity, 19% on 8 values (mark 20%); wurtzites' optical permittivity, 12% on 11 values (mark 10%) and 37% on 5 changes with doping (mark 50%), which misses.", "For AlN and its alloys alone, the sizes were off by these amounts: static permittivity −35 to +15% (9 values); constants e −13 to +24% (14 values); constants d −22 to +28% (9 values); coupling −4 to +94% (7 values); stiffness −16 to +14% (19 values); optical permittivity −6 to −3% (3 values).", "Most alloys' measured values are films' or resonators', and laboratories differ by up to about half, so that error may not all be the method's. Strained films, GaN's piezoelectric constants and hosts other than AlN, GaN and ZnO weren't checked against measurements.", "Against denser k-meshes, in three alloys, the semilocal permittivities, stiffnesses and e33 moved by 0.2% at most, and the shears' e by under 2%.", "In 8 polar cells VASP, along our DFT code's patterns of shifts, differed on average by 12.6% in the ions' part of ε33, 1.2% in e33 and 0.3% in C33.", "In 12 nitride alloys, the standard deviation between two or three quasi-random arrangements was 0 to 8% in e33, 1 to 12% in d33f and 0 to 5% in ε33."], "phases": {"wurtzite": {"static_permittivity_33": {"r²SCAN+rVV10": 10.18, "r²SCAN": 10.22, "PBEsol": 11.24, "LDA": 10.93}, "static_permittivity_11": {"r²SCAN+rVV10": 8.07, "r²SCAN": 8.1, "PBEsol": 8.56, "LDA": 8.34}, "optical_permittivity_33": {"r²SCAN+rVV10": 4.3, "r²SCAN": 4.28, "PBEsol": 4.69, "LDA": 4.58}, "optical_permittivity_11": {"r²SCAN+rVV10": 4.17, "r²SCAN": 4.16, "PBEsol": 4.52, "LDA": 4.43}, "e33_C_per_m2": {"r²SCAN+rVV10": 2.14, "r²SCAN": 2.08, "PBEsol": 2.28, "LDA": 2.35}, "e31_C_per_m2": {"r²SCAN+rVV10": -0.54, "r²SCAN": -0.52, "PBEsol": -0.62, "LDA": -0.65}, "e15_C_per_m2": {"r²SCAN+rVV10": -0.13, "r²SCAN": -0.12, "PBEsol": -0.16, "LDA": -0.18}, "d33f_pm_per_V": {"r²SCAN+rVV10": 7.75, "r²SCAN": 7.49, "PBEsol": 9.23, "LDA": 9.13}, "e31f_C_per_m2": {"r²SCAN+rVV10": -1.35, "r²SCAN": -1.28, "PBEsol": -1.59, "LDA": -1.66}, "thickness_coupling_kt2_percent": {"r²SCAN+rVV10": 15.5, "r²SCAN": 14.7, "PBEsol": 17.4, "LDA": 18.1}, "C33_GPa": {"r²SCAN+rVV10": 276, "r²SCAN": 277, "PBEsol": 247, "LDA": 257}, "C11_GPa": {"r²SCAN+rVV10": 339, "r²SCAN": 337, "PBEsol": 314, "LDA": 329}, "C12_GPa": {"r²SCAN+rVV10": 95, "r²SCAN": 92, "PBEsol": 93, "LDA": 99}, "C13_GPa": {"r²SCAN+rVV10": 105, "r²SCAN": 102, "PBEsol": 104, "LDA": 110}, "C44_GPa": {"r²SCAN+rVV10": 127, "r²SCAN": 127, "PBEsol": 117, "LDA": 122}, "sound_speed_along_c_km_per_s": {"r²SCAN+rVV10": 10.21, "r²SCAN": 10.22, "PBEsol": 9.81, "LDA": 9.93}, "gap_eV": {"r²SCAN+rVV10": 3.58, "r²SCAN": 3.58, "PBEsol": 2.93, "LDA": 3.2, "HSE06": 4.31}, "lattice_constants_A": {"r²SCAN+rVV10": [3.197, 4.866], "r²SCAN": [3.201, 4.876], "PBEsol": [3.207, 4.868], "LDA": [3.182, 4.828]}, "what_explains_them_in_r²SCAN+rVV10": {"c_over_a": 1.522, "mean_u": 0.3917, "least_and_most_buckling_of_a_column_A": [0.31, 0.56], "volume_per_cation_site_A3": 21.54, "density_g_per_cm3": 3.127, "by_element": {"Al": {"coordination": 4.0, "bond_A": 1.91, "bader_charge_e": 2.5, "born_charge_11_33_e": [2.54, 2.72], "shift_against_N_pm_per_MV_per_cm": 0.27, "shift_against_N_pm_per_percent_of_strain": 1.19}, "N": {"coordination": 4.0, "bond_A": 1.914, "bader_charge_e": -2.49, "born_charge_11_33_e": [-2.52, -2.67]}, "O": {"coordination": 3.0, "bond_A": 1.836, "bader_charge_e": -1.76, "born_charge_11_33_e": [-2.01, -2.58], "shift_against_N_pm_per_MV_per_cm": 0.04, "shift_against_N_pm_per_percent_of_strain": -0.26}}, "mean_stress_in_the_plane_GPa": 12.2, "vacancies'_and_guest_anions'_sites": [{"what": "cation vacancy", "bonded_sites": ["N", "O", "O", "O"]}, {"what": "O", "bonded_sites": ["Al", "Al", "Al", "vacancy"], "nearest_vacancy_A": 1.9}, {"what": "O", "bonded_sites": ["Al", "Al", "Al", "vacancy"], "nearest_vacancy_A": 1.9}, {"what": "O", "bonded_sites": ["Al", "Al", "Al", "vacancy"], "nearest_vacancy_A": 1.9}], "effective_polar_frequency_11_33_per_cm": [631, 549], "ions'_part_of_the_permittivity_33": {"linear": 5.89, "between fields of ±1 MV/cm": 5.89}, "with_the_ions_clamped": {"e33_C_per_m2": -0.26, "C33_GPa": 402}, "ions'_part_of_e33_C_per_m2": {"linear": 2.4, "between strains of ±0.5%": 2.4}}}}, "changes": {"from": "AlN with O on 6.25% of the anion sites and compensating vacancies on 2.08% of the cation sites, as a (0001) film at 0% biaxial strain", "the wurtzite phase's static permittivity along c": {"r²SCAN+rVV10": 0.99, "r²SCAN": 0.99, "PBEsol": 1.35, "LDA": 1.3, "methods_agree_on_the_sign": "yes"}, "the wurtzite phase's e33, in C/m²": {"r²SCAN+rVV10": 0.67, "r²SCAN": 0.65, "PBEsol": 0.73, "LDA": 0.74, "methods_agree_on_the_sign": "yes"}, "the wurtzite phase's d33 with its plane clamped, in pm/V": {"r²SCAN+rVV10": 3.71, "r²SCAN": 3.57, "PBEsol": 4.6, "LDA": 4.54, "methods_agree_on_the_sign": "yes"}, "the wurtzite phase's thickness coupling kt², in %": {"r²SCAN+rVV10": 8.7, "r²SCAN": 8.3, "PBEsol": 9.8, "LDA": 10.1, "methods_agree_on_the_sign": "yes"}, "the wurtzite phase's C33, in GPa": {"r²SCAN+rVV10": -89, "r²SCAN": -88, "PBEsol": -88, "LDA": -94, "methods_agree_on_the_sign": "yes"}}, "r²SCAN+rVV10_structure_of_the_wurtzite_phase": {"cell_A": [[9.591, 0.0, 0.0], [0.0, 11.075, 0.0], [0.0, 0.0, 9.733]], "fractional_positions": {"Al": "0.0000 0.0002 0.9999; 0.1667 0.2497 0.0002; 0.0000 0.1664 0.2499; 0.1663 0.4168 0.2495; 0.0000 0.0000 0.5009; 0.1661 0.2505 0.5003; 0.0000 0.1671 0.7503; 0.1654 0.4170 0.7508; 0.0000 0.5008 0.0002; 0.1682 0.7509 0.9991; 0.0000 0.6673 0.2493; 0.1663 0.9170 0.2511; 0.0000 0.5004 0.4996; 0.1667 0.7501 0.4996; 0.0000 0.6682 0.7500; 0.1650 0.9180 0.7503; 0.3371 0.9982 0.0024; 0.5000 0.2481 0.9993; 0.3327 0.1670 0.2513; 0.5000 0.4163 0.2496; 0.3327 0.0004 0.4985; 0.5000 0.2499 0.4997; 0.3305 0.1684 0.7499; 0.5000 0.4148 0.7500; 0.3339 0.4999 0.9999; 0.5000 0.7536 0.0021; 0.3333 0.6659 0.2512; 0.5000 0.9166 0.2424; 0.3330 0.4992 0.5002; 0.5000 0.7490 0.4985; 0.3330 0.6631 0.7498; 0.6629 0.9982 0.0024; 0.8333 0.2497 0.0002; 0.6673 0.1670 0.2513; 0.8336 0.4168 0.2495; 0.6673 0.0004 0.4985; 0.8339 0.2505 0.5003; 0.6695 0.1684 0.7499; 0.8346 0.4170 0.7508; 0.6661 0.4999 0.9999; 0.8318 0.7509 0.9991; 0.6667 0.6659 0.2512; 0.8337 0.9170 0.2511; 0.6671 0.4992 0.5002; 0.8333 0.7501 0.4996; 0.6670 0.6631 0.7498; 0.8350 0.9180 0.7503", "N": "0.0000 0.9996 0.1955; 0.1665 0.2503 0.1956; 0.0000 0.1664 0.4457; 0.1662 0.4168 0.4451; 0.0000 0.0000 0.6961; 0.1651 0.2518 0.6957; 0.0000 0.1668 0.9457; 0.1664 0.4169 0.9460; 0.0000 0.5008 0.1955; 0.1672 0.7502 0.1950; 0.0000 0.6672 0.4456; 0.1663 0.9162 0.4467; 0.0000 0.5020 0.6954; 0.1696 0.7516 0.6953; 0.0000 0.6679 0.9450; 0.1679 0.9178 0.9441; 0.3300 0.0018 0.2003; 0.5000 0.2495 0.1952; 0.3334 0.1675 0.4468; 0.5000 0.4165 0.4457; 0.5000 0.2464 0.6952; 0.3326 0.1653 0.9438; 0.5000 0.4154 0.9452; 0.3332 0.4996 0.1954; 0.5000 0.7464 0.2002; 0.3324 0.6662 0.4469; 0.5000 0.9165 0.4501; 0.3324 0.4973 0.6957; 0.3349 0.6666 0.9436; 0.5000 0.9166 0.9707; 0.6700 0.0018 0.2003; 0.8335 0.2503 0.1956; 0.6666 0.1675 0.4469; 0.8338 0.4168 0.4451; 0.8349 0.2518 0.6957; 0.6674 0.1654 0.9438; 0.8336 0.4169 0.9460; 0.6668 0.4996 0.1954; 0.8328 0.7502 0.1950; 0.6675 0.6662 0.4469; 0.8336 0.9162 0.4467; 0.6676 0.4973 0.6957; 0.8303 0.7516 0.6953; 0.6651 0.6666 0.9436; 0.8321 0.9178 0.9441", "O": "0.3054 0.0145 0.6849; 0.5000 0.7205 0.6848; 0.6946 0.0145 0.6849"}}, "run_times": ["one phase's search with PET-MAD, and its r²SCAN+rVV10 relaxations in our DFT code, 2 runs (95 atoms): 491 to 1,293 s each on 8 vCPUs (AMD EPYC).", "one phase's r²SCAN+rVV10 relaxations in our DFT code as a clamped film, with starts and steps from PET-MAD (95 atoms): 106 s on 8 vCPUs (Intel Xeon).", "r²SCAN+rVV10 relaxations and responses to fields and strains, for 1 phase, in our DFT code (95 atoms): 614 s on 16 vCPUs (AMD EPYC).", "the phases relaxed again in r²SCAN, in our DFT code, with steps from PET-MAD (95 atoms): 186 s on 8 vCPUs (Intel Xeon).", "r²SCAN relaxations and responses to fields and strains, for 1 phase, in our DFT code (95 atoms): 483 s on 16 vCPUs (Intel Xeon).", "the phases relaxed again in PBEsol, in our DFT code, with steps from PET-MAD (95 atoms): 54 s on 8 vCPUs (AMD EPYC).", "PBEsol relaxations and responses to fields and strains, for 1 phase, in our DFT code (95 atoms): 982 s on 16 vCPUs (Intel Xeon).", "the phases relaxed again in LDA, in our DFT code, with steps from PET-MAD (95 atoms): 96 s on 8 vCPUs (Intel Xeon).", "LDA relaxations and responses to fields and strains, for 1 phase, in our DFT code (95 atoms): 431 s on 16 vCPUs (AMD EPYC).", "HSE06 single points in our DFT code, with a search for lower electronic states (95 atoms): 10 s on one H100."]}